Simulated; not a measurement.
{"formula": "SrCaMnWO6", "space_group": "F-43m", "property": "refractive index and optical absorption", "method": {"name": "r²SCAN+U by independent particles, moved to HSE06's gap, without excitons, local fields, phonons or spin–orbit coupling", "program": "dft", "known_error": "We have no test on magnets, and in our tests on 54 other crystals with direct gaps over 1.2 eV, it missed the refractive index measured below the gap by 3% on average."}, "notes": ["In a magnet one shift for all transitions is crude, and those within an ion's own shell, which colour many such crystals, are missing. Its magnetic order, with its orbitals, has less symmetry than the given structure, and so adds to any difference between polarisations. Domains, or warmth, would average that part out. If p, d or f levels of W form a band edge, spin–orbit coupling mixes them, which can brighten a weak or forbidden transition, though not one that parity forbids, and can shrink the spread between polarisations.", "Spin–orbit coupling, which is left out, narrows the band gap by an estimated 0.05 eV, and may move the onsets by as much.", "The onsets share the error of HSE06's gap. In our tests on 44 magnetic insulators of 3d metals, HSE06 missed the measured gap, mostly an edge of absorption, by 0.7 eV on average, and was usually too wide.", "The remaining notes are on the crystal's structure and ground state.", "In our tests on oxides of divalent Mn or Ni, the gap in r²SCAN with a U was mostly too narrow, by up to 1.8 eV.", "r²SCAN+U can choose the wrong magnetic order, or give one to a crystal that really has none."], "caution": "Some of these results are doubtful; see the notes after them.", "values": {"refractive_index_at_long_wavelengths": 2.11, "electronic_permittivity": 4.46, "refractive_index_at_589_nm": 2.19, "abbe_number": null, "onset_of_direct_absorption_at_1_per_μm_eV": 2.75, "onset_above_band_gap_eV": 0.17, "onset_of_direct_absorption_at_10_per_μm_eV": 4.39, "direct_absorption_at_589_nm_per_μm": 0, "efficiency_of_an_ideal_solar_cell_0.5_μm_thick_by_direct_absorption_percent": 6.3}, "structure": {"cell": {"a": 8.003}, "sites": [["Sr", "4a", 0, 0, 0], ["Ca", "4b", 0.5, 0.5, 0.5], ["Mn", "4c", 0.25, 0.25, 0.25], ["W", "4d", 0.75, 0.75, 0.75], ["O", "24g", 0.5117, 0.25, 0.25]], "relaxed_in": "r²SCAN+U (U = 1.7 eV on Mn and 3 eV on W)", "starting_structure": "a calculated one from the Materials Project"}, "ground_state": {"method": "r²SCAN+U", "program": "dft", "energy_above_hull_meV_per_atom": 95, "magnetic_order": "antiferromagnetic"}, "notes_on_the_results": {"notes": ["Every transition is moved up by 0.86 eV, which makes the least direct gap 2.58 eV, as in HSE06. That is also its band gap.", "The transition across r²SCAN+U's least direct gap is forbidden or nearly so: its Kane energy 2|p|²/m is under 0.01 eV. The first transition at that point whose mean Kane energy is 1 eV or more lies 2.77 eV higher.", "Some polarisation reaches 1 per μm at 2.74 eV, and at 2.84 eV all of them do, a spread of 0.10 eV.", "Up to 10 eV, the mean ε₂, smoothed by 0.1 eV, has peaks of 0.57 at 3.1 eV, 4.0 at 4.5 eV, 8.6 at 6.0 eV and 4.7 at 6.8 eV.", "The mean index rises by 0.0830 from 656 to 486 nm, for an Abbe number of 14.4, which doesn't count, since the crystal absorbs at or near those wavelengths.", "Sunlight (AM1.5G) offers 5.3 mA/cm² above the band gap of 2.58 eV, of which a film 500 nm thick on a mirror, with no reflection at its front, absorbs 3.0. With only the radiative loss of a perfect absorber with that gap, a film's efficiency would be 6.3%.", "The order of its spins splits polarisations that the given structure makes alike, so the spread of the onsets is unsure, and the birefringence may owe something to that order."]}, "run_times": {"this_property": ["HSE06 single point (20 atoms, 32 k-points, spin-polarised): 33 s on 16 vCPUs (AMD EPYC).", "r²SCAN+U single point with independent-particle optics (20 atoms, 256 k-points, 182 bands, k·p interpolation between the k-points, spin-polarised): 88 s on 16 vCPUs (AMD EPYC).", "r²SCAN+U single point with independent-particle optics (20 atoms, 256 k-points, 1 k-point for the optics, 69 empty bands, spin-polarised): 56 s on 16 vCPUs (AMD EPYC).", "Together these used 47 vCPU-minutes."]}}